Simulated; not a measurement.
{"formula": "InGeS3", "space_group": "P-31m", "property": "point defect", "of": {"defect": "Ge vacancy"}, "method": {"name": "HSE06 supercell at one k-point, with the atoms held where r²SCAN+rVV10 left them after a search in PBEsol, and corrected for its size", "program": "VASP 6.6.1, with our DFT code for the band gap and the permittivities, and pydefect 0.10.1 for the correction"}, "notes": ["Charges from +2 to −2 were calculated, in a supercell of 60 atoms whose images lie 10.9 Å apart. There, at one mean-value k-point, away from Γ, VASP relaxed 16 defect structures with PBEsol, and then, with r²SCAN+rVV10, the best at each charge that the defect held. A relaxation stops, often at its first step in the second functional, once it is predicted to gain under 4 meV more in the first or 8 meV in the second, and that gain is counted. One that runs out of steps may have up to 50 meV left. The size correction (after Kumagai and Oba) uses a static permittivity of 5.4 to 15.0 by axis.", "The remaining notes are on the crystal's structure and ground state.", "The gap in r²SCAN+rVV10 is typically 20 to 30% too narrow, by our tests."], "caution": "Some of these results are doubtful; see the notes after them.", "values": {"host_band_gap_eV": 1.91, "stable_charges": null, "transition_levels": [{"charges": "+2/+1", "above_valence_band_eV": null, "below_conduction_band_eV": null}, {"charges": "+1/0", "above_valence_band_eV": null, "below_conduction_band_eV": null}, {"charges": "0/-2", "above_valence_band_eV": null, "below_conduction_band_eV": null}]}, "structure": {"cell": {"a": 6.298, "c": 6.549}, "sites": [["In", "2c", "1/3", "2/3", 0], ["Ge", "2e", 0, 0, 0.1782], ["S", "6k", 0.3433, 0, 0.2581]], "relaxed_in": "r²SCAN+rVV10", "starting_structure": "a calculated one from the Alexandria database"}, "ground_state": {"method": "r²SCAN+rVV10", "program": "our DFT code", "energy_above_hull_meV_per_atom": 6, "magnetic_order": "none"}, "notes_on_the_results": {"notes": ["VASP then ran HSE06 on four of the defect's structures and on the perfect cell, with the atoms held. Those are the states that were stable in r²SCAN or might become so, and the hybrid hasn't tested any other charge. The valence-band top is the perfect cell's highest level, moved by r²SCAN's step from its k-point to the true top, and the gap of 1.9 eV is HSE06's by our DFT code.", "As the Fermi level rises through the gap, the defect's charge seems to go from +2 to +1, then 0, then −2. (+2/+1) isn't settled, and came out 0.61 eV above the valence-band top and 1.30 eV below the conduction-band bottom. (+1/0) isn't settled, and came out 0.69 eV above the valence-band top and 1.22 eV below the conduction-band bottom. (0/−2) isn't settled: at a charge of −1, its hole might trap itself in so polar a crystal, and no distortion that would trap it was calculated. Whatever that state's energy, the charges 0 and −2 cross 1.36 eV above the valence-band top and 0.55 eV below the conduction-band bottom. The charge of 0 may not be stable at all, since the state at a charge of −1 may lie lower.", "Counting from the valence-band top, the study from r²SCAN+rVV10's energies, in the same gap, has (+2/+1) at 0.52 eV; (+1/0) at 0.78 eV; (0/−2) unsettled at 1.19 eV.", "At a charge of 0, one S atom nearby moves 1.9 Å towards the site, and then has 1 S at 2.03 Å and 1 Ge at 2.30 Å, and 4 atoms have between them formed 1 S–S bond of 2.03 Å and 2 Ge–S bonds of 2.30 to 2.44 Å. At a charge of +1, with one unpaired electron and 79% of the atoms' spin on two S, one S atom nearby moves 2.2 Å, into the empty site, and then has 1 S at 2.06 Å and 1 Ge at 2.28 Å. At a charge of −2, one Ge atom nearby moves 1.2 Å, to lie between two empty sites, and then has 6 S at 2.42 to 2.47 Å. At a charge of +2, one S atom nearby moves 2.1 Å, into the empty site, and then has 2 S at 2.04 to 2.07 Å and 1 Ge at 2.36 Å.", "At a charge of +2 it has in effect become S on Ge's site beside a vacancy of S. No barrier to that change was calculated, so a plain vacancy may persist, with other levels. Only the nearest neighbours are listed, so longer bonds may be left out.", "The study in r²SCAN has these doubts, which the hybrid hasn't tested. Two or more of the vacancy's holes can bond the anions around it in many ways, and the search began from few of those. In our tests on cations' vacancies a wider one lowered some states by over 1 eV, and changed the stable charges of 25 of 38, mostly by adding a positive one low in the gap. So at the charges that hold that many holes the energy may be too high, and a stable charge or a level may be missing or wrong.", "The remaining notes are on the crystal's structure and ground state.", "The crystal lies 6 meV per atom above another structure of this formula, one from our own calculations in space group R-3."], "on_the_method": {"known_error": "This sort of defect wasn't checked systematically, but donors' levels deeper than 0.1 eV were 0.3 eV from measured ones on average, and anion vacancies' 0.5 eV."}}, "run_times": {"this_property": ["Our DFT code, r²SCAN single point, 2 runs (10 atoms): 7 s (4×4×4 k-mesh) and 10 s (192 k-points) on 4 vCPUs (AMD EPYC).", "Our DFT code, r²SCAN single point with band energies, 2 runs (10 atoms, 4×4×4 k-mesh): 9 s (bands at 15 k-points) and 14 s (bands at 63 k-points) on 4 vCPUs (AMD EPYC).", "Our DFT code, HSE06 single point with band energies (10 atoms, 81 k-points, bands at 1 k-point): 60 s on 16 vCPUs (Intel Xeon).", "Our DFT code, r²SCAN single point with band energies (10 atoms, 96 k-points, bands at 4 k-points): 8 s on 4 vCPUs (Intel Xeon).", "Our DFT code, r²SCAN DFPT Γ-point phonons, permittivity and Born charges with their ground state (10 atoms, 81 k-points, further k-points of its own for the field's response): 93 s on 4 vCPUs (Intel Xeon 6975P-C).", "pydefect, finite-size charge corrections, 20 runs: 2 to 4 s each on 4 vCPUs, summing to 51 s.", "Its runs, timed or not, include those on the perfect crystal, and the semilocal search for the defect's structures."]}}